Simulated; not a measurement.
{"series": "Co in place of Rh at the grain boundaries of RhAl (CsCl type)", "what_changes": "the boundary", "about": "These values are gathered from the members' own records, and the series may have further members that aren't given here. A pair of members is compared in the methods that have both. The methods disagree on it if two put it in opposite orders, each by more than any stated margin, and it's otherwise too close to tell if one is within that margin. Signs are counted likewise. A percentage is null where the mean size is within the margin. Agreement between methods doesn't show that they're right.", "quantities": [{"quantity": "segregation energy, in eV: the guest's lowest form at the boundary less its lowest in the bulk, so negative where it's bound", "methods_and_checks": ["r²SCAN relaxations, from a learned potential's search, with the other methods as single points on those structures, scaled to their own lattices. They're at 0 K, with one guest in a small periodic cell. A guest is kept to its named sort of site, in the bulk too, though it may prefer another. In our tests on 6 cases in conducting compounds, twice the area moved the lowest segregation energy by 0.03 eV on average (3% of the mean size, and at most 0.05 eV), and the change in the work of separation by 0.02 eV on average (2% of the mean size, and at most 0.03 eV). Harder searches on other potentials found a form over 0.05 eV lower, in the bulk or at the boundary, in 1 of 20 random cases, and on the faces in 1 of 20. The wider cells were of NiAl, RuAl and TiN, the searches were in those, ZrN and TaN, and neither had a silicide or an antisite. Too few measurements could be compared to pass or fail our segregation energies in conducting compounds. Against the only one, a loosely measured free energy in NiAl, r²SCAN bound the guest too strongly, by 438% of the measured size."], "members": [{"member": "Σ3 (112)[1-10] symmetric tilt boundary", "r²SCAN": -0.17, "PBEsol": -0.01, "RPBE": -0.05}, {"member": "Σ5 (310)[001] symmetric tilt boundary", "r²SCAN": -0.14, "PBEsol": -0.08, "RPBE": -0.08}, {"member": "Σ3 (111)[1-10] symmetric tilt boundary", "r²SCAN": 0.09, "PBEsol": 0.1, "RPBE": 0.09}], "agreement": {"margin": 0.05, "PBEsol against r²SCAN": {"on_each_member's_sign": {"agree": 2, "disagree": 0, "too_close_to_tell": 1}, "on_each_pair's_order": {"agree": 2, "disagree": 0, "too_close_to_tell": 1}, "mean_difference": 0.0767, "mean_absolute_difference_as_percent_of_the_mean_size": 57.5, "mean_absolute_difference_in_changes_between_members_as_percent_of_their_mean_size": 57.7}, "RPBE against r²SCAN": {"on_each_member's_sign": {"agree": 2, "disagree": 0, "too_close_to_tell": 1}, "on_each_pair's_order": {"agree": 2, "disagree": 0, "too_close_to_tell": 1}, "mean_difference": 0.06, "mean_absolute_difference_as_percent_of_the_mean_size": 45.0, "mean_absolute_difference_in_changes_between_members_as_percent_of_their_mean_size": 46.2}}}, {"quantity": "change in the ideal work of separation, in eV for each guest, when the boundary is parted into two free faces, with the guest in its lowest form on or just under either face", "methods_and_checks": ["r²SCAN relaxations, from a learned potential's search, with the other methods as single points on those structures, scaled to their own lattices. They're at 0 K, with one guest in a small periodic cell. A guest is kept to its named sort of site, in the bulk too, though it may prefer another. In our tests on 6 cases in conducting compounds, twice the area moved the lowest segregation energy by 0.03 eV on average (3% of the mean size, and at most 0.05 eV), and the change in the work of separation by 0.02 eV on average (2% of the mean size, and at most 0.03 eV). Harder searches on other potentials found a form over 0.05 eV lower, in the bulk or at the boundary, in 1 of 20 random cases, and on the faces in 1 of 20. The wider cells were of NiAl, RuAl and TiN, the searches were in those, ZrN and TaN, and neither had a silicide or an antisite. Too few measurements could be compared to pass or fail our changes to cohesion in conducting compounds. r²SCAN had the right sign for 0 of 2 guests that mechanical tests find to strengthen NiAl's boundaries, or for 2 of 2 with the guest left where the cut finds it. No other compound was checked."], "members": [{"member": "Σ3 (112)[1-10] symmetric tilt boundary", "r²SCAN": 0.26, "PBEsol": 0.01, "RPBE": 0.04}, {"member": "Σ5 (310)[001] symmetric tilt boundary", "r²SCAN": 0.06, "PBEsol": 0.02, "RPBE": 0.01}, {"member": "Σ3 (111)[1-10] symmetric tilt boundary", "note": "So its faces are metastable, and the value of a guest that disturbs them is unsure by up to about 0.3 eV. ", "r²SCAN": -0.37, "PBEsol": -0.02, "RPBE": -0.02}], "agreement": {"margin": 0.05, "PBEsol against r²SCAN": {"on_each_member's_sign": {"agree": 0, "disagree": 0, "too_close_to_tell": 3}, "on_each_pair's_order": {"agree": 0, "disagree": 0, "too_close_to_tell": 3}, "mean_difference": 0.02, "mean_absolute_difference_as_percent_of_the_mean_size": 92.8, "mean_absolute_difference_in_changes_between_members_as_percent_of_their_mean_size": 95.2}, "RPBE against r²SCAN": {"on_each_member's_sign": {"agree": 0, "disagree": 0, "too_close_to_tell": 3}, "on_each_pair's_order": {"agree": 1, "disagree": 0, "too_close_to_tell": 2}, "mean_difference": 0.0267, "mean_absolute_difference_as_percent_of_the_mean_size": 89.9, "mean_absolute_difference_in_changes_between_members_as_percent_of_their_mean_size": 90.5}}}]}